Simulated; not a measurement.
{"formula": "K2CdP2O6", "space_group": "C2/m", "property": "refractive index and optical absorption", "method": {"name": "r²SCAN by independent particles, moved to HSE06's gap, without excitons, local fields, phonons or spin–orbit coupling", "program": "dft", "known_error": "In our tests on 54 crystals with direct gaps over 1.2 eV, it missed the refractive index measured below the gap by 3% on average, while Abbe numbers were about a quarter too high, and absorption near the edge was often only half the measured."}, "notes": ["Coordinates of k are in the reciprocal axes of the conventional cell.", "The remaining notes are on the crystal's structure and ground state.", "The gap in r²SCAN is typically 20 to 30% too narrow, by our tests."], "structure": {"cell": {"a": 9.927, "b": 5.659, "c": 6.614, "beta": 121.98}, "sites": [["K", "4i", 0.2135, 0, 0.6943], ["Cd", "2a", 0, 0, 0], ["P", "4i", 0.4565, 0, 0.3096], ["O", "4i", 0.2754, 0, 0.1716], ["O", "8j", 0.0258, 0.2746, 0.2702]], "relaxed_in": "r²SCAN", "starting_structure": "a calculated one from the Alexandria database"}, "values": {"refractive_index_at_long_wavelengths": 1.69, "electronic_permittivity": 2.85, "refractive_index_at_589_nm": 1.71, "refractive_index_at_589_nm_by_polarisation": {"nearly perpendicular to the bc plane": 1.7, "along b": 1.7, "at 7° from c": 1.72}, "birefringence_at_long_wavelengths": 0.015, "birefringence_at_589_nm": 0.021, "abbe_number": 51, "onset_of_direct_absorption_at_1_per_μm_eV": 5.56, "onset_above_band_gap_eV": 0.36, "onset_of_direct_absorption_at_10_per_μm_eV": 6.02, "direct_absorption_at_589_nm_per_μm": 0, "efficiency_of_an_ideal_solar_cell_0.5_μm_thick_by_direct_absorption_percent": 0.0}, "ground_state": {"method": "r²SCAN", "program": "dft", "energy_above_hull_meV_per_atom": 31, "magnetic_order": "none"}, "notes_on_the_results": {"notes": ["Every transition is moved up by 0.97 eV, which makes the least direct gap 5.56 eV, as in HSE06. The band gap in HSE06 is 5.20 eV, and without phonons nothing is absorbed between the two.", "The transition across r²SCAN's least direct gap, at the zone-boundary point k = (0, 0, 0.5), is allowed: its Kane energy 2|p|²/m is 3.23 eV, as a mean over polarisations.", "Some polarisation reaches 1 per μm at 5.56 eV, and at 6.16 eV all of them do, a spread of 0.60 eV. The first polarisation lies at 13° from c and the last along b, 90° apart.", "Up to 13 eV, the mean ε₂, smoothed by 0.1 eV, has peaks of 1.5 at 6.6 eV, 2.4 at 8.2 eV, 2.6 at 9.6 eV and 3.0 at 10.5 eV.", "The onsets share the error of HSE06's gap. In our tests on crystals other than halides to which it gave 4 to 6 eV, HSE06 missed 14 measured band gaps by 0.4 eV on average, nearly always too narrow, and 28 edges of absorption by as much, either way."]}, "run_times": {"this_property": ["HSE06 single point with band energies (11 atoms, 36 k-points, bands at 3 k-points): 13 s on 16 vCPUs (Intel Xeon).", "r²SCAN single point with independent-particle optics (11 atoms, 5×5×5 k-mesh, 77 bands, k·p interpolation between the k-points): 36 s on 4 vCPUs (Intel Xeon).", "r²SCAN single point with independent-particle optics (11 atoms, 5×5×5 k-mesh, 1 k-point for the optics, 22 empty bands): 16 s on 4 vCPUs (Intel Xeon).", "Together these used 6.9 vCPU-minutes."]}}